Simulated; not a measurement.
{"formula": "AsTe3", "space_group": "Cmmm", "property": "relaxed structure and formation energy", "method": {"name": "r²SCAN+rVV10", "program": "dft"}, "notes": ["A learned potential took the relaxation's first steps, and DFT finished it. No distortion of lower symmetry was looked for, except any that an order of spins or orbitals brings, so the crystal may be unstable against one.", "The values with spin–orbit coupling rest on a further run, with no atom moved. All the others leave it out.", "The hull is built from a list of measured and predicted phases of these elements, in the same method. Most of those were relaxed by a learned potential and then loosely by DFT, which in a few left the potential's cell as it was.", "The states at the Fermi level are averaged over about 0.1 eV.", "A label such as Te1 counts that element's sites, in the structure's order.", "The formation energy is relative to grey As and trigonal Te.", "Our list of phases has no other structure of this formula, so none was compared."], "structure": {"cell": {"a": 6.117, "b": 8.798, "c": 4.24}, "sites": [["As", "2a", 0, 0, 0], ["Te", "2b", 0.5, 0, 0], ["Te", "4j", 0, 0.2319, 0.5]], "relaxed_in": "r²SCAN+rVV10", "before_relaxation": {"source": "a calculated one from the Alexandria database", "space_group": "Cmmm", "cell": {"a": 6.188, "b": 8.798, "c": 4.314}, "sites": [["As", "2a", 0, 0, 0], ["Te", "2b", 0.5, 0, 0], ["Te", "4j", 0, 0.2324, 0.5]]}}, "values": {"formation_energy_eV_per_atom": 0.107, "energy_above_hull_meV_per_atom": 112, "cohesive_energy_eV_per_atom": 2.54, "band_gap_eV": 0.0, "states_at_fermi_level_per_eV_per_atom": 0.53, "unenhanced_sommerfeld_coefficient_mJ_per_K2_per_mol_of_atoms": 1.25, "density_g_per_cm3": 6.66, "volume_Å3_per_atom": 28.53, "magnetic_order": "none", "formation_energy_with_spin_orbit_eV_per_atom": 0.106, "band_gap_with_spin_orbit_eV": 0.0, "states_at_fermi_level_with_spin_orbit_per_eV_per_atom": 0.52, "dimensions_of_bonding": 3, "is_polar": false, "nearest_neighbours_Å": {"As–Te": 2.94}, "neighbours": {"As": "6 Te (4 at 2.94 and 2 at 3.06 Å)", "Te1": "2 As at 3.06 Å and 4 Te at 3.17 Å", "Te2": "2 As at 2.94 Å and 4 Te (2 at 3.07 and 2 at 3.17 Å)"}, "lowest_mixture_of_other_formulas": [{"formula": "As2Te3", "space_group": "C2/m", "share_of_atoms": 0.625, "formation_energy_eV_per_atom": -0.007, "structure_is_from": "the Materials Project"}, {"formula": "Te", "share_of_atoms": 0.375}], "energy_above_that_mixture_meV_per_atom": 112}, "notes_on_the_results": {"notes": ["No lower state came from starting with parallel or opposed spins."], "on_the_method": {"known_error": "On compounds with a large volume per atom in our tests, it missed measured formation enthalpies by 0.06 eV per atom and volumes by 1.7% on average. Its competing phases and elements may have used any of our builds. Put on one zero, their energies agreed within 0.13 meV per atom in nine of ten, but about one magnetic run in fifty ended in another state."}}, "run_times": {"relaxation_and_ground_state": ["The learned potential PET-MAD, first guess at the structure, which DFT may not use (4 atoms): 11 s on 4 vCPUs (AMD EPYC).", "r²SCAN+rVV10 single point, 8 runs: from 8 s (4 atoms, 90 k-points, spin-polarised) to 15 s (8 atoms, 128 k-points, spin-polarised, light settings) on 4 vCPUs (AMD EPYC), summing to 83 s.", "r²SCAN+rVV10 single point (8 atoms, 128 k-points, spin-polarised, light settings): 8 s on 16 vCPUs (AMD EPYC).", "r²SCAN+rVV10 relaxation (4 atoms, 336 k-points, 7 steps): 21 s on 4 vCPUs (AMD EPYC).", "r²SCAN+rVV10 relaxation (4 atoms, 1,936 k-points, 11 steps): 34 s on 16 vCPUs (AMD EPYC).", "r²SCAN+rVV10 single point with band energies (4 atoms, 420 k-points, bands at 317 k-points): 8 s on 16 vCPUs (AMD EPYC).", "r²SCAN+rVV10 single point with density of states (4 atoms, 1,694 k-points): 14 s on 16 vCPUs (AMD EPYC).", "r²SCAN+rVV10+SOC single point with density of states (4 atoms, 1,694 k-points): 31 s on 16 vCPUs (AMD EPYC).", "Together these used 33 vCPU-minutes."]}}